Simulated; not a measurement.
{"material": "amorphous Ta₅₈Ge₄₂ oxide", "family": "optical oxide films and glasses", "design": {"base": "Ta", "second": "Ge", "second_percent": 42, "third": null, "third_percent": 0, "fourth": null, "fourth_percent": 0}, "nominal_atomic_percent": {"Ge": 12.77, "O": 69.6, "Ta": 17.63}, "method": "The learned potential PET-MAD-S 1.6 cooled 6 melts of about 102 atoms (starting temperature 3900 to 4300 K) at 86 to 94 K/ps, with its pressure corrected to DFT's, to 45% of their starting temperature, and then to 300 K in a few ps. r²SCAN+rVV10 then relaxed each glass's atoms and volume at 0 K. Springs kept the hot anions from pairing. So fast a quench leaves more disorder than a real glass has, and the composition may really crystallise or unmix. VASP then calculated the cells in r²SCAN+rVV10 at one k-point, without spin. A cell counts as relaxed if no force is over 0.15 eV/Å. A learned potential proposes how the ions follow a strain or a field, and directions in which it slides are pinned. That can leave one cell's modulus a fifth too high. The moduli are Voigt's averages, an upper bound. Neighbours are counted within 1.32 times the cation's usual distance to its three nearest anions, and their means are over the cations. The mean bond length averages each kind of bond's median. The formation energy is from the elements' crystals and molecules, whose runs had their own cutoff and k-meshes, with no correction. The electrons' responses are plain r²SCAN's. The spectrum is of independent electrons on a finer mesh, with the empty bands raised by HSE06's shift. Tauc's line is fitted where α is 30,000 to 200,000 per cm, and no gap is given where it ends well below the cells' lowest transitions. The index is at 633 nm, from ε∞ in a finite field, with that spectrum's dispersion.", "check_against_measurements": {"summary": "Against measurements on dense films and bulk glasses of oxides and oxynitrides, this method's mean error, and its root-mean-square error in a change, were: density 1% low and 5% (45 cases); Young's modulus 18% low and 21% (29 cases); index 1% high and 3% (34 cases); dielectric constant κ 3% low and 37% (76 cases); Tauc gap 13% low and 23% (31 cases, and 1 with no value). Over amorphous materials of all sorts, they were 1% high and 2% for 50 bond lengths, and 1% high and 13% for 53 coordination numbers. No formation energy or thermal conductivity was compared.", "properties": {"density": {"bar": "met", "least_change_taken_as_resolved": "12%"}, "Young's modulus": {"bar": "missed, with an error in a change of 21% (23% among films), against a bar of 11% and 64% for predicting no change", "least_change_taken_as_resolved": "26%"}, "refractive index": {"bar": "missed, with an error in a change of 4.1% among films, against a bar of 3.5% and 19% for predicting no change", "least_change_taken_as_resolved": "7%"}, "dielectric constant κ": {"bar": "missed, with an error in a change of 37% (45% among films), against a bar of 15% and 90% for predicting no change", "least_change_taken_as_resolved": "57%"}, "Tauc gap": {"bar": "missed, with an error in a change of 23%, against a bar of 9% and 39% for predicting no change", "least_change_taken_as_resolved": "26%"}, "mean bond length": {"bar": "missed, with an error in a change of 2.7% among films, against a bar of 2% and 22% for predicting no change", "least_change_taken_as_resolved": "4%"}, "mean coordination number": {"bar": "missed, with an error in a change of 13% (15% among films), against a bar of 10% and 69% for predicting no change", "least_change_taken_as_resolved": "17%"}}}, "density_g_per_cm3": {"mean": 5.973, "standard_error": 0.077, "cells": 6}, "youngs_modulus_gpa": {"mean": 71.094, "standard_error": 2.332, "cells": 6}, "refractive_index": {"mean": 1.924, "standard_error": 0.006, "cells": 4}, "static_dielectric_constant": {"mean": 12.868, "standard_error": 0.499, "cells": 4}, "tauc_gap_ev": {"mean": 5.001, "standard_error": 0.053, "cells": 4}, "mean_coordination": {"mean": 4.984, "standard_error": 0.038, "cells": 6}, "mean_bond_length_angstrom": {"mean": 1.879, "standard_error": 0.003, "cells": 6}, "formation_energy_ev_per_atom": {"mean": -2.513, "standard_error": 0.005, "cells": 6}, "reuss_lower_bound_on_youngs_modulus_gpa": 59.134, "neighbours": {"Ge": {"O": {"number": 4.154, "median_distance_angstrom": 1.756}}, "O": {"Ge": {"number": 0.761, "median_distance_angstrom": 1.756}, "Ta": {"number": 1.415, "median_distance_angstrom": 1.945}}, "Ta": {"O": {"number": 5.583, "median_distance_angstrom": 1.945}}}, "spectrum": {"note": "Near and below the gap it includes the defect states that so fast a quench leaves.", "photon_energy_ev": [4.0, 4.5, 5.0, 5.5, 6.0, 6.5, 7.0, 7.5, 8.0], "epsilon_2": [0.0, 0.0, 0.04, 0.574, 2.118, 3.611, 4.434, 4.275, 3.872]}, "notes_on_the_results": {"remarks": ["HSE06's highest filled and lowest empty levels at Γ, which may be a defect's, lie 5.06, 4.79, 5.12, 4.67 eV apart in the cells. It puts the six levels on each side of the gap 1.12 eV further apart, on average, than r²SCAN does.", "Tauc's line is fitted to the cells' mean r²SCAN spectrum of independent electrons, raised by that much, where α is 30,000 to 200,000 cm⁻¹. α first reaches 10,000 cm⁻¹ at 5.15 eV and 100,000 cm⁻¹ at 5.65 eV.", "The cells' own indices are 1.936, 1.917, 1.910, 1.932, and those cells' mean density is 6.021 g/cm³."]}, "run_times": ["melt and quench on the learned potential PET-MAD-S 1.6 (with VASP's single points, to correct its pressure), 6 runs (102 atoms): 7,364 to 14,751 s each on 4 vCPUs (AMD EPYC, Intel Xeon).", "r²SCAN+rVV10 relaxation in VASP, 6 runs (102 atoms): 1,117 to 2,859 s each on 16 vCPUs (AMD EPYC, Intel Xeon).", "r²SCAN response to a field in VASP, 4 runs (102 atoms): 2,128 to 3,146 s each on 16 vCPUs (AMD EPYC, Intel Xeon).", "r²SCAN+rVV10 force constants in VASP, 4 runs (102 atoms): 1,344 to 2,083 s each on 16 vCPUs (AMD EPYC).", "r²SCAN+rVV10 elastic constants in VASP, 6 runs (102 atoms): 1,736 to 2,415 s each on 16 vCPUs (AMD EPYC, Intel Xeon).", "HSE06 levels in VASP, 4 runs (102 atoms): 250 to 414 s each on 16 vCPUs (AMD EPYC, Intel Xeon).", "r²SCAN optical spectrum in VASP, 4 runs (102 atoms): 761 to 1,845 s each on 16 vCPUs (AMD EPYC, Intel Xeon).", "r²SCAN response to a field in VASP (again, by damped steps, as the Born charges had missed their sum rule) (102 atoms): 4,912 s on 16 vCPUs (AMD EPYC)."]}